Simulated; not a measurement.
{"material": "amorphous SiO₂/largely crystalline HfO₂ with an oxide layer of 75% Po and 25% Ta", "family": "dipole layers between amorphous silica and largely crystalline hafnia", "design": {"dopant": "Po", "codopant": "Ta", "share": 25}, "added_cations_1e14_per_cm2": {"Po": 5.44, "Ta": 1.81}, "method": "Learned potentials made this structure. NEP89 quenched the two films, and PET-MAD relaxed them, and then, with every mass set to 25 u, melted the middle of the stack at 5000 K, held it at 3200 K for 4.5 ps, cooled it to 1400 K in 9 ps and then to 100 K, and relaxed it. r²SCAN at 500 eV (PAW, Γ point, dipole correction) then relaxed it for up to 12 steps, towards 0.12 eV/Å. Atoms tagged 0 stayed where the potentials put them, and those tagged 2 moved as one body. The undoped stacks' and crystalline oxides' values were calculated beforehand in the DFT code, with the same PAW files. A threshold shift is the vacuum step of a blank, which is the same stack with a layer of HfO₂, less this stack's.", "check_against_measurements": "This method missed its check: for six elements, differences between mean shifts were 0.32 V off, where 0.25 was allowed and predicting no change gives 0.44. That supports a large change's direction, and not its size. The other quantities are unchecked. No measured shift was compared for Po.", "limits": "There is no silicon channel, gate metal or fixed charge, and the layer was put at the interface by hand. The potentials have no explicit long-range electrostatics. PET-MAD's energies favour large dipoles more than r²SCAN's do, so it probably exaggerates differences between layers. The slab's free faces can set its gap. The melt's height is fixed by an assumed volume for each oxide, which the added thickness mostly repeats.", "note": "This is one small glass. Its step scatters from glass to glass by 0.6 to 1.2 V, depending on the layer, so only the mean of many is a prediction. A state's shares are as the DFT code divides it among the atoms, and another division would give other shares.", "zero_of_the_shifts": "The blank only adds HfO₂ to HfO₂, which should shift nothing, yet its vacuum step lies 0.26 ± 0.05 V from that of the stack with no layer, for an unknown cause. So the zero of these shifts is unsure by about that much, and those from the blank were mostly more negative than the measured ones.", "threshold_shift_of_all_cells_V": {"mean": -0.857, "standard_error": 0.063, "cells": 126, "mean_from_the_stack_with_no_layer": -0.587}, "r2SCAN": {"vacuum_step_hafnia_less_silica_eV": -0.835, "slab_gap_eV": 2.4, "highest_filled_state_shares": {"Si": 0.0, "O": 0.95, "Hf": 0.05, "Ta": 0.0, "Po": 0.0}, "lowest_empty_state_shares": {"Si": 0.0, "O": 0.43, "Hf": 0.02, "Ta": 0.04, "Po": 0.51}, "threshold_shift_V": -0.638, "largest_force_left_eV_per_angstrom": 0.271, "dopants": {"Po": {"effective_coordination_number": 3.83, "oxygen_bond_angstrom": 2.09, "share_of_its_oxygens_on_Si": 0.35, "share_of_its_oxygens_on_Hf": 0.45}, "Ta": {"effective_coordination_number": 5.61, "oxygen_bond_angstrom": 1.971, "share_of_its_oxygens_on_Si": 0.1, "share_of_its_oxygens_on_Hf": 0.8}}, "Si_O_Si_bridges": 42, "oxygens_on_one_Si": 12, "O_O_bonds": 0}, "structure_from_the_learned_potentials": {"cell_angstrom": [10.5, 10.5, 30.0], "elements": "Si Si O O O O O Si O O Si O O O Si O O O Si O O Si Si O O O O Si O O O O Si O Si O Si O Si O O O O O Si O Si Si Si O O Si Si O O O O O O Si O O O O O Si O Si Si O Si O O O O Hf O Hf Hf Hf O O O O O O Hf Hf Hf O O O Hf Hf Hf O O O O O Hf O O O O Hf Hf O O Hf O Hf O O O Hf Hf O O O Hf Hf O O Hf O Hf Hf O Hf O Hf O O O O O O O O O O O O O Ta O O O Po O O O O O Po O O Po Po Ta O O Po O O Po O O", "tags": "0001110101000000110010010001101100011110110111111000000001011011000101102221221221121121121221121121222211112222121212121211112221221111111122221111111111111111111111111", "positions_angstrom": [[7.484, 8.54, 6.354], [7.099, 0.85, 6.342], [1.597, 6.34, 6.011], [3.748, 2.248, 12.571], [5.596, 4.183, 12.342], [8.218, 10.437, 11.642], [4.735, 9.194, 9.02], [0.275, 7.751, 17.668], [6.748, 2.186, 5.476], [0.192, 0.689, 11.18], [2.865, 2.581, 6.479], [6.34, 3.605, 7.586], [8.898, 7.745, 6.4], [1.711, 3.65, 6.042], [1.023, 4.974, 6.653], [5.766, 0.5, 7.242], [2.962, 7.558, 13.946], [8.1, 4.739, 12.072], [5.43, 6.338, 6.117], [4.28, 2.982, 5.838], [7.177, 2.398, 11.181], [6.027, 9.98, 8.492], [9.657, 0.68, 8.172], [10.068, 3.145, 11.645], [5.428, 6.012, 7.732], [2.886, 7.628, 7.968], [1.308, 4.886, 8.255], [4.042, 3.756, 12.016], [1.646, 6.273, 10.378], [9.919, 5.189, 6.461], [6.648, 0.366, 9.659], [10.373, 3.877, 15.981], [6.574, 5.019, 8.369], [10.076, 2.051, 8.967], [5.82, 3.424, 6.045], [1.679, 2.702, 10.299], [6.922, 0.794, 11.169], [3.092, 4.838, 12.735], [9.815, 4.822, 17.155], [6.456, 7.503, 5.688], [3.699, 1.042, 10.304], [9.823, 5.088, 10.07], [7.07, 8.876, 7.902], [0.0, 6.308, 16.973], [6.853, 3.978, 11.34], [6.576, 4.732, 9.942], [9.706, 4.745, 11.649], [4.015, 0.79, 11.899], [9.612, 10.011, 10.883], [3.097, 2.569, 8.078], [2.08, 8.963, 5.882], [1.762, 10.338, 6.712], [2.645, 7.499, 6.364], [8.332, 1.097, 7.362], [2.472, 10.2, 8.156], [7.482, 9.965, 5.542], [10.321, 6.966, 8.412], [2.494, 8.763, 10.366], [4.007, 6.961, 5.674], [0.539, 5.824, 9.308], [4.285, 5.959, 16.924], [2.395, 1.121, 5.958], [9.404, 10.013, 9.269], [3.993, 3.656, 10.381], [0.201, 0.15, 7.042], [9.241, 6.435, 7.29], [7.943, 5.784, 7.982], [0.198, 2.166, 10.504], [3.154, 8.936, 8.89], [10.117, 8.56, 11.376], [3.133, 2.461, 9.676], [5.884, 4.93, 5.39], [5.667, 4.181, 22.594], [5.669, 7.682, 22.587], [8.194, 0.688, 22.788], [0.357, 7.57, 20.546], [8.192, 7.686, 22.785], [4.41, 0.681, 24.171], [2.07, 0.03, 17.022], [9.66, 4.184, 24.183], [2.94, 7.678, 22.778], [2.598, 2.392, 17.01], [4.164, 6.589, 19.868], [0.42, 0.694, 22.59], [1.559, 7.404, 18.648], [1.653, 5.953, 20.981], [4.412, 4.179, 24.177], [8.246, 2.463, 19.156], [6.104, 4.955, 17.265], [5.7, 2.433, 24.551], [9.69, 5.936, 20.568], [0.416, 4.181, 22.6], [9.66, 7.684, 24.172], [5.694, 4.137, 20.467], [0.303, 4.323, 20.448], [3.261, 2.427, 24.606], [4.474, 9.508, 20.236], [6.918, 2.521, 20.881], [0.452, 9.436, 24.534], [3.186, 0.673, 15.322], [1.829, 9.432, 23.067], [0.418, 7.68, 22.59], [2.944, 0.684, 22.781], [3.262, 9.429, 24.592], [1.49, 9.396, 20.974], [0.435, 0.575, 20.458], [5.46, 0.666, 20.362], [0.466, 9.158, 16.87], [8.511, 5.939, 24.605], [9.664, 0.685, 24.175], [5.671, 0.691, 22.592], [1.825, 2.431, 23.08], [2.043, 5.168, 15.466], [5.7, 9.432, 24.539], [3.883, 3.397, 15.037], [7.076, 5.934, 23.076], [2.95, 2.512, 19.204], [8.192, 4.185, 22.797], [8.461, 2.049, 17.1], [3.262, 5.934, 24.603], [5.568, 7.812, 20.493], [7.079, 9.436, 23.075], [4.361, 2.403, 20.651], [8.253, 5.203, 16.706], [4.707, 1.866, 16.35], [4.491, 1.296, 18.283], [4.409, 7.679, 24.166], [1.824, 5.929, 23.079], [8.513, 9.435, 24.603], [3.036, 5.869, 18.533], [0.451, 5.936, 24.551], [7.076, 2.435, 23.082], [6.908, 9.49, 20.992], [8.112, 9.499, 17.239], [3.164, 8.934, 16.472], [7.148, 0.623, 19.152], [6.52, 5.916, 20.998], [9.739, 4.059, 18.568], [1.843, 0.72, 18.912], [1.848, 4.273, 18.977], [8.513, 2.434, 24.61], [5.7, 5.933, 24.543], [0.452, 2.431, 24.554], [2.941, 4.18, 22.794], [6.37, 6.128, 15.346], [8.15, 9.393, 19.392], [8.723, 7.716, 14.791], [6.055, 3.309, 16.386], [5.618, 0.426, 12.071], [1.439, 7.655, 11.826], [9.637, 0.387, 18.711], [9.68, 2.417, 20.505], [7.041, 4.123, 18.9], [9.468, 9.434, 20.78], [1.661, 2.383, 20.885], [7.176, 9.212, 15.463], [8.614, 0.024, 14.986], [0.566, 1.08, 16.082], [3.914, 9.313, 14.579], [1.732, 3.119, 15.228], [9.39, 0.545, 16.722], [3.191, 10.147, 12.697], [10.429, 5.815, 12.593], [3.853, 5.584, 14.65], [6.916, 7.976, 19.007], [9.64, 8.031, 18.793], [8.247, 5.8, 14.643], [5.84, 0.336, 15.701], [4.466, 4.213, 18.763]]}, "structure_after_r2SCAN": {"cell_angstrom": [10.5, 10.5, 30.0], "elements": "Si Si O O O O O Si O O Si O O O Si O O O Si O O Si Si O O O O Si O O O O Si O Si O Si O Si O O O O O Si O Si Si Si O O Si Si O O O O O O Si O O O O O Si O Si Si O Si O O O O Hf O Hf Hf Hf O O O O O O Hf Hf Hf O O O Hf Hf Hf O O O O O Hf O O O O Hf Hf O O Hf O Hf O O O Hf Hf O O O Hf Hf O O Hf O Hf Hf O Hf O Hf O O O O O O O O O O O O O Ta O O O Po O O O O O Po O O Po Po Ta O O Po O O Po O O", "tags": "0001110101000000110010010001101100011110110111111000000001011011000101102221221221121121121221121121222211112222121212121211112221221111111122221111111111111111111111111", "positions_angstrom": [[7.484, 8.54, 6.354], [7.099, 0.85, 6.342], [1.597, 6.34, 6.011], [3.674, 2.512, 12.487], [5.708, 4.168, 12.278], [8.257, 10.455, 11.655], [4.735, 9.194, 9.02], [0.98, 8.214, 17.523], [6.748, 2.186, 5.476], [0.244, 0.714, 11.169], [2.865, 2.581, 6.479], [6.34, 3.605, 7.586], [8.898, 7.745, 6.4], [1.711, 3.65, 6.042], [1.023, 4.974, 6.653], [5.766, 0.5, 7.242], [3.442, 7.892, 13.81], [8.182, 4.78, 12.068], [5.43, 6.338, 6.117], [4.28, 2.982, 5.838], [7.364, 2.452, 11.053], [6.027, 9.98, 8.492], [9.657, 0.68, 8.172], [10.124, 3.158, 11.643], [5.428, 6.012, 7.732], [2.886, 7.628, 7.968], [1.308, 4.886, 8.255], [4.111, 4.001, 11.94], [1.666, 6.33, 10.361], [9.919, 5.189, 6.461], [6.654, 0.334, 9.684], [10.842, 4.382, 15.829], [6.574, 5.019, 8.369], [10.076, 2.051, 8.967], [5.82, 3.424, 6.045], [1.699, 2.758, 10.281], [7.001, 0.872, 11.143], [3.343, 5.225, 12.635], [10.363, 5.328, 17.048], [6.456, 7.503, 5.688], [3.815, 1.216, 10.27], [9.867, 5.109, 10.083], [7.07, 8.876, 7.902], [0.592, 6.79, 16.842], [6.971, 4.005, 11.304], [6.62, 4.777, 9.94], [9.783, 4.753, 11.656], [4.073, 1.052, 11.877], [9.672, 10.027, 10.901], [3.097, 2.569, 8.078], [2.08, 8.963, 5.882], [1.762, 10.338, 6.712], [2.645, 7.499, 6.364], [8.332, 1.097, 7.362], [2.472, 10.2, 8.156], [7.482, 9.965, 5.542], [10.321, 6.966, 8.412], [2.547, 8.781, 10.394], [4.007, 6.961, 5.674], [0.568, 5.844, 9.305], [4.766, 6.279, 16.768], [2.395, 1.121, 5.958], [9.428, 10.02, 9.289], [3.983, 3.861, 10.304], [0.201, 0.15, 7.042], [9.241, 6.435, 7.29], [7.943, 5.784, 7.982], [0.234, 2.186, 10.488], [3.154, 8.936, 8.89], [10.244, 8.61, 11.428], [3.165, 2.601, 9.666], [5.884, 4.93, 5.39], [6.491, 4.584, 22.465], [6.494, 8.085, 22.459], [9.019, 1.091, 22.66], [1.137, 8.007, 20.416], [9.016, 8.089, 22.656], [5.235, 1.084, 24.043], [2.871, 0.526, 16.875], [10.485, 4.587, 24.055], [3.765, 8.082, 22.65], [3.168, 2.927, 16.782], [5.025, 6.985, 19.637], [1.244, 1.098, 22.461], [2.272, 7.826, 18.471], [2.5, 6.375, 20.757], [5.236, 4.583, 24.048], [8.969, 2.85, 19.011], [6.63, 5.351, 17.144], [6.525, 2.837, 24.422], [10.488, 6.371, 20.503], [1.24, 4.585, 22.472], [10.485, 8.088, 24.044], [6.449, 4.522, 20.333], [1.028, 4.72, 20.327], [4.085, 2.83, 24.477], [5.27, 9.871, 20.142], [7.718, 2.944, 20.774], [1.276, 9.839, 24.406], [3.796, 1.091, 15.052], [2.653, 9.835, 22.938], [1.243, 8.084, 22.461], [3.769, 1.088, 22.652], [4.086, 9.833, 24.464], [2.267, 9.817, 20.831], [1.171, 0.982, 20.347], [6.262, 0.989, 20.378], [1.186, 9.627, 16.751], [9.335, 6.343, 24.476], [10.488, 1.089, 24.046], [6.496, 1.095, 22.463], [2.649, 2.835, 22.951], [2.545, 5.608, 15.342], [6.524, 9.836, 24.41], [4.385, 3.805, 14.748], [7.901, 6.337, 22.948], [3.644, 2.896, 19.001], [9.016, 4.588, 22.668], [9.143, 2.455, 16.939], [4.086, 6.338, 24.474], [6.388, 8.167, 20.365], [7.904, 9.839, 22.947], [5.167, 2.698, 20.336], [8.793, 5.738, 16.645], [5.293, 2.291, 15.954], [4.836, 1.53, 17.752], [5.234, 8.082, 24.038], [2.648, 6.332, 22.95], [9.338, 9.838, 24.474], [3.668, 6.262, 18.519], [1.275, 6.34, 24.422], [7.901, 2.839, 22.953], [7.718, 9.874, 20.874], [8.797, 9.916, 17.066], [3.833, 9.338, 16.261], [7.803, 1.031, 19.007], [7.325, 6.286, 20.847], [10.358, 4.554, 18.457], [2.448, 1.182, 18.746], [2.492, 4.629, 18.822], [9.337, 2.837, 24.482], [6.524, 6.336, 24.415], [1.277, 2.834, 24.425], [3.765, 4.584, 22.666], [6.83, 6.509, 15.229], [8.893, 9.818, 19.235], [9.222, 7.994, 14.547], [6.62, 3.768, 16.166], [5.689, 0.724, 12.102], [1.547, 7.664, 11.829], [10.292, 0.831, 18.572], [10.45, 2.832, 20.339], [7.664, 4.434, 18.706], [10.227, 9.884, 20.64], [2.465, 2.795, 20.757], [7.861, 9.705, 15.266], [9.358, 0.422, 14.816], [1.26, 1.527, 15.96], [4.404, 9.635, 14.345], [2.196, 3.57, 15.098], [10.098, 0.955, 16.58], [3.303, 10.373, 12.66], [10.528, 5.805, 12.607], [4.346, 5.956, 14.536], [7.686, 8.39, 18.849], [10.382, 8.481, 18.684], [8.696, 6.11, 14.555], [6.51, 0.785, 15.326], [5.113, 4.603, 18.655]]}, "run_times": ["melt and quench of 2 cells with the learned potential PET-MAD, 64 runs (169 atoms): 2,143 to 4,948 s each on 4 vCPUs (AMD EPYC, Intel Xeon).", "r²SCAN relaxation, 128 runs (169 atoms): 543 to 2,041 s each on 16 vCPUs (AMD EPYC, Intel Xeon).", "HSE06 single point, 4 runs (169 atoms): 779 to 1,603 s each on 16 vCPUs (AMD EPYC)."]}